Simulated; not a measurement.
{"formula": "Ag3Sc3TiSe8", "space_group": "R-3m", "property": "band gap under pressure", "method": {"name": "r²SCAN, from cells of slightly less and more volume with the shape and atoms relaxed, at 0 K", "program": "dft", "known_error": "In our tests of r²SCAN on nine mostly stiff crystals without moments, the gap's dE/d ln V was on average 1.0 eV from the measured one and its dE/dP 7 meV per GPa, though a soft crystal's error per GPa can be many times that."}, "notes": ["The remaining notes are on the crystal's structure and ground state.", "r²SCAN puts Cu's and Ag's filled d levels too high, so such a compound's gap is typically 0.6 to 1.1 eV too narrow, and can close."], "structure": {"cell": {"a": 7.702, "c": 20.103}, "sites": [["Ag", "9d", 0.5, 0, 0.5], ["Sc", "9e", 0.5, 0, 0], ["Ti", "3a", 0, 0, 0], ["Se", "6c", 0, 0, 0.2562], ["Se", "18h", 0.1603, 0.8397, 0.074]], "relaxed_in": "r²SCAN", "starting_structure": "a calculated one from the Alexandria database"}, "values": {"gap_slope_with_pressure_meV_per_GPa": -40.7, "gap_slope_with_log_volume_eV": 2.38, "least_direct_gap_slope_with_log_volume_eV": 2.36, "hydrostatic_bulk_modulus_GPa": 58.5}, "ground_state": {"method": "r²SCAN", "program": "dft", "energy_above_hull_meV_per_atom": 48, "band_gap_eV": 0.55, "magnetic_order": "none"}, "notes_on_the_results": {"notes": ["With 2% less and more volume (steps of 0.02 in ln V), and the shape and atoms relaxed, the pressure changes by +1.23 and −1.11 GPa, which is a bulk modulus of 58.5 GPa. Each 1% of volume changes a by 0.27% and c by 0.47%.", "The r²SCAN gap changes by −48 meV when squeezed and by +47 meV when stretched, so dE/d ln V is 2.38 eV and dE/dP is −40.7 meV per GPa.", "The least direct gap changes by −48 meV when squeezed and by +47 meV when stretched, so its dE/d ln V is 2.36 eV and its dE/dP is −40.4 meV per GPa."]}, "run_times": {"this_property": ["r²SCAN relaxation in a fixed cell, 5 runs (15 atoms, 5×5×5 k-mesh): from 13 s (1 step) to 26 s (3 steps) on 16 vCPUs (Intel Xeon), summing to 97 s.", "r²SCAN single point with band energies, 3 runs (15 atoms, 4×4×4 k-mesh, bands at 14 k-points): 23 to 31 s each on 4 vCPUs (Intel Xeon), summing to 77 s.", "Together these used 31 vCPU-minutes."]}}